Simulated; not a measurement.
{"formula": "Li3DySb2", "space_group": "P-3m1", "property": "point defect", "of": {"defect": "Mg on Dy's site"}, "method": {"name": "HSE06 supercell at one k-point, with the atoms held where r²SCAN left them after a search in PBEsol, and corrected for its size", "program": "VASP 6.6.1, with our DFT code for the band gap and the permittivities, and pydefect 0.10.1 for the correction", "known_error": "Only two deep acceptors' levels were checked, which were 0.06 and 0.13 eV deeper than measured; those tests had no host whose gap r²SCAN closes."}, "notes": ["Charges from +1 to −1 were calculated, in a supercell of 54 atoms whose images lie 10.6 Å apart. There, at one mean-value k-point, away from Γ, VASP relaxed eight defect structures with PBEsol, and then, with r²SCAN, the best at each charge that the defect held. A relaxation stops, often at its first step in the second functional, once it is predicted to gain under 4 meV more in the first or 8 meV in the second, and that gain is counted. One that runs out of steps may have up to 50 meV left. The size correction (after Kumagai and Oba) uses a static permittivity of 24 to 28 by axis, from our DFT code's perturbation theory with r²SCAN. That functional gives this crystal next to no gap, so the permittivity is a rough one, from a coarse k-mesh that avoids the points of high symmetry.", "A shallow level's depth isn't the hybrid's own, since the model takes its mass and permittivity from the study in r²SCAN.", "The remaining notes are on the crystal's structure and ground state.", "Dy is calculated as trivalent, with its 4f electrons held in the core, so their moment and levels are left out. Its PAW file is pslibrary's, regenerated with an added f projector that was set by agreement with VASP.", "The ground state's values with spin–orbit coupling are our DFT code's without it, plus the changes that VASP finds in r²SCAN, since our DFT code can't add it with our PAW files that hold 4f electrons in the core."], "caution": "Some of these results are doubtful; see the notes after them.", "values": {"host_band_gap_eV": 0.12, "stable_charges": [0, -1], "transition_levels": [{"charges": "0/-1", "above_valence_band_eV": 0.0, "below_conduction_band_eV": 0.12, "kind": "shallow acceptor"}]}, "structure": {"cell": {"a": 4.527, "c": 7.172}, "sites": [["Li", "1a", 0, 0, 0], ["Li", "2d", "1/3", "2/3", 0.1475], ["Dy", "1b", 0, 0, 0.5], ["Sb", "2d", "1/3", "2/3", 0.7479]], "relaxed_in": "r²SCAN", "starting_structure": "a calculated one from the Materials Project"}, "ground_state": {"method": "r²SCAN", "program": "our DFT code", "energy_above_hull_meV_per_atom": 0, "magnetic_order_without_4f_moments": "none"}, "notes_on_the_results": {"notes": ["VASP then ran HSE06 on two of the defect's structures and on the perfect cell, with the atoms held. Those are the states that were stable in r²SCAN or might become so, and the hybrid hasn't tested any other charge. The valence-band top is the perfect cell's highest level, moved by r²SCAN's step from its k-point to the true top, and the gap of 0.1 eV is HSE06's by our DFT code. Spin–orbit coupling is left out, and may narrow that gap by up to a few tenths of an eV. The 4f electrons of Dy are held in the core, so any band edge, level or trapping that they would bring is left out.", "As the Fermi level rises through the gap, the defect's charge goes from 0 to −1. (0/−1) is shallow: no deeper state of its hole was found, and a hydrogen-like model with a calculated band mass of 0.23 free-electron masses binds it by under 0.01 eV. No positive state was found to be stable in the gap.", "Counting from the valence-band top, the study from r²SCAN's energies, in the same gap, has (0/−1) shallow, under 0.01 eV from the valence-band top by a hydrogen-like model.", "At a charge of −1, it has 6 Sb at 3.15 Å and 8 Li at 3.48 to 3.62 Å, where Dy had 6 Sb at 3.16 Å and 8 Li at 3.59 to 3.64 Å.", "In HSE06 some of the charge is in a band at a charge of 0, so that state is left out.", "These further numbers aren't settled. A state at a charge of 0 isn't counted, since some of the charge is in a band. If it is counted, then by HSE06's own states, at 0 and −1, (0/−1) lies 0.14 eV inside the valence band. The energy of so spread a hole depends on the cell. At its one k-point, the perfect crystal's highest filled level lies 0.37 eV below the valence-band top, and the hole gains up to 0.11 eV by exchange with itself.", "With so narrow a gap in r²SCAN the bands are far from parabolic, so the band mass is rough, and so is a shallow level's depth. Only the nearest neighbours are listed, so longer bonds may be left out.", "In r²SCAN the crystal's bands meet or nearly do, so its step to the valence-band top is rough.", "The remaining notes are on the crystal's structure and ground state.", "The ground state's bands, in r²SCAN, touch or overlap only slightly, and that functional can close a real gap."]}, "run_times": {"this_property": ["Our DFT code, r²SCAN single point, 2 runs (6 atoms): 6 s (100 k-points) and 8 s (384 k-points) on 4 vCPUs (AMD EPYC).", "Our DFT code, HSE06 single point with band energies (6 atoms, 144 k-points, bands at 1 k-point): 38 s on 16 vCPUs (AMD EPYC).", "Our DFT code, r²SCAN single point with band energies (6 atoms, 196 k-points, bands at 4 k-points): 7 s on 4 vCPUs (AMD EPYC).", "Our DFT code, r²SCAN DFPT permittivity and Born charges with their ground state (6 atoms, 75 k-points): 1.8 min on 4 vCPUs (AMD EPYC).", "Our DFT code, r²SCAN DFPT Γ-point phonons with their ground state (6 atoms, 75 k-points): 4.2 min on 4 vCPUs (AMD EPYC).", "pydefect, finite-size charge corrections, 8 runs: 2 to 3 s each on 4 vCPUs, summing to 19 s.", "Its runs, timed or not, include those on the perfect crystal, and the semilocal search for the defect's structures."]}}